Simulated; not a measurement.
{"formula": "FeIr5Al4", "space_group": "P4/mmm", "property": "Mössbauer parameters", "of": {"nucleus": "193Ir"}, "method": {"name": "r²SCAN", "program": "dft", "known_error": "These runs use the DFT code's usual PAW data, as the ground state did."}, "notes": ["The hyperfine field rests on the calculated magnetic order, leaves out its orbital and dipolar parts, which can be as large, and isn't given as a value. It has hardly been tested at this nucleus, and may be several times off.", "Spin–orbit coupling is left out, which can move the gradients at and beside Ir. In our tests it moved some heavy elements' by next to nothing, and Bi's in Bi₂Se₃ by over half.", "The gradients are those of the magnetic state, whose order, uneven filling of the orbitals or slight distortion can give a site a gradient or an asymmetry that the structure's symmetry forbids.", "The remaining notes are on the crystal's structure and ground state.", "r²SCAN puts the magnetic metals Cr, Fe and Co too low in energy beside many of their compounds, so one that has been made can seem unstable, most of all where that element is among its competing phases.", "r²SCAN can give a metal moments that are too large, or that the real one lacks, and can choose the wrong order."], "caution": "Some of these results are doubtful; see the notes after them.", "values": {"sites": {"Ir1": {"isomer_shift_mm_per_s": -0.5, "quadrupole_splitting_mm_per_s": -0.23, "Vzz_1e21_V_per_m2": -1.49, "asymmetry": 0, "Vzz_axis": "along c", "contact_hyperfine_field_T": null}, "Ir2": {"isomer_shift_mm_per_s": -0.3, "quadrupole_splitting_mm_per_s": 0.48, "Vzz_1e21_V_per_m2": 3.1, "asymmetry": 0, "Vzz_axis": "along c", "contact_hyperfine_field_T": null}, "Ir3": {"isomer_shift_mm_per_s": -0.5, "quadrupole_splitting_mm_per_s": -0.07, "Vzz_1e21_V_per_m2": -0.45, "asymmetry": 0, "Vzz_axis": "along c", "contact_hyperfine_field_T": null}}, "mean_isomer_shift_mm_per_s": -0.42}, "structure": {"cell": {"a": 2.988, "c": 15.051}, "sites": [["Fe", "1a", 0, 0, 0], ["Ir", "1d", 0.5, 0.5, 0.5], ["Ir", "2h", 0.5, 0.5, 0.1029], ["Ir", "2h", 0.5, 0.5, 0.3017], ["Al", "2g", 0, 0, 0.1994], ["Al", "2g", 0, 0, 0.4]], "relaxed_in": "r²SCAN", "starting_structure": "a calculated one from the Alexandria database"}, "ground_state": {"method": "r²SCAN", "program": "dft", "energy_above_hull_meV_per_atom": 7, "magnetic_order": "ferromagnetic"}, "notes_on_the_results": {"notes": ["The parameters are for atoms at rest. Velocities are for the γ ray of 73 keV. The splitting has the sign of eQVzz, for the ground level's tabulated quadrupole moment Q of +751 mb (Stone, IAEA, INDC(NDS)-0833, 2021). A site's number counts its element's sites in the structure's order.", "At Ir1 the calculation gives a contact hyperfine field of −3.1 T, counted as positive along the crystal's net spin moment.", "At Ir2 the calculation gives a contact hyperfine field of −89.3 T, counted as positive along the crystal's net spin moment.", "At Ir3, a coarser mesh of k-points changes the quadrupole splitting by 0.01 mm/s.", "At Ir3 the calculation gives a contact hyperfine field of +4.3 T, counted as positive along the crystal's net spin moment.", "By Löwdin's projections in the DFT code, Ir1's d orbitals hold 8.19 electrons, and dxy + dx²−y² − (dxz + dyz)/2 − dz² is 0.00, with z along the axis of Vzz; Ir2's d orbitals hold 8.19 electrons, and dxy + dx²−y² − (dxz + dyz)/2 − dz² is −0.01, with z along the axis of Vzz; Ir3's d orbitals hold 8.20 electrons, and dxy + dx²−y² − (dxz + dyz)/2 − dz² is 0.00, with z along the axis of Vzz. These counts move charge from anions to cations, so they compare only between sites with like neighbours, and to about 0.03 electron. A positive imbalance makes Vzz more positive, but uneven p orbitals, which aren't counted, often outweigh it.", "The isomer shift is against Ir metal, from the density at the nucleus by a straight line that is fitted to the measured shifts of 7 sites. So few sites make the known error itself unsure, and five of them are complex ions, which we calculated in salts of our own choice."]}, "run_times": {"this_property": ["r²SCAN single point with electric field gradients (10 atoms, 2,888 k-points, spin-polarised): 41 s on 16 vCPUs (Intel Xeon).", "r²SCAN single point with electric field gradients on a coarser k-mesh as a check (10 atoms, 1,350 k-points, spin-polarised): 6.5 min on 4 vCPUs (Intel Xeon).", "r²SCAN single point (10 atoms, 676 k-points, spin-polarised): 74 s on 4 vCPUs (AMD EPYC).", "Together these used 42 vCPU-minutes."]}}